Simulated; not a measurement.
{"formula": "Ba3La4O9", "space_group": "R3", "property": "electric field gradients and quadrupole couplings", "method": {"name": "r²SCAN", "program": "dft", "known_error": "In our tests on 74 crystals, 83 quadrupole couplings of various elements lay typically 10% from the measured ones, and within 25% four times in five, though small ones can be far off."}, "notes": ["The gradients are for atoms at rest. Vzz is the tensor's principal value of largest size. A coupling is the size of eQVzz/h, for the isotope's tabulated quadrupole moment Q (Stone, IAEA, INDC(NDS)-0833, 2021). A site's number counts its element's sites in the structure's order.", "The remaining notes are on the crystal's structure and ground state.", "The gap in r²SCAN is typically 20 to 30% too narrow, by our tests."], "values": {"sites": {"Ba1": {"Vzz_1e21_V_per_m2": 9.31, "asymmetry": 0.0, "isotope": "137Ba", "quadrupole_coupling_size_MHz": 53.1, "highest_NQR_line_MHz": 26.6}, "Ba2": {"Vzz_1e21_V_per_m2": 11.7, "asymmetry": 0.0, "isotope": "137Ba", "quadrupole_coupling_size_MHz": 66.8, "highest_NQR_line_MHz": 33.4}, "Ba3": {"Vzz_1e21_V_per_m2": 18.3, "asymmetry": 0.0, "isotope": "137Ba", "quadrupole_coupling_size_MHz": 104, "highest_NQR_line_MHz": 52.1}, "La1": {"Vzz_1e21_V_per_m2": -9.58, "asymmetry": 0.0, "Vzz_axis": "along c", "isotope": "139La", "quadrupole_coupling_size_MHz": 47.7, "highest_NQR_line_MHz": 10.2}, "La2": {"Vzz_1e21_V_per_m2": -11.2, "asymmetry": 0.0, "Vzz_axis": "along c", "isotope": "139La", "quadrupole_coupling_size_MHz": 55.8, "highest_NQR_line_MHz": 12.0}, "La3": {"Vzz_1e21_V_per_m2": -3.28, "asymmetry": 0.0, "Vzz_axis": "along c", "isotope": "139La", "quadrupole_coupling_size_MHz": 16.3, "highest_NQR_line_MHz": 3.5}, "La4": {"Vzz_1e21_V_per_m2": -4.35, "asymmetry": 0.0, "Vzz_axis": "along c", "isotope": "139La", "quadrupole_coupling_size_MHz": 21.7, "highest_NQR_line_MHz": 4.64}, "O1": {"Vzz_1e21_V_per_m2": -1.89, "asymmetry": 0.43, "isotope": "17O", "quadrupole_coupling_size_MHz": 1.17, "highest_NQR_line_MHz": 0.338}, "O2": {"Vzz_1e21_V_per_m2": -3.08, "asymmetry": 0.43, "isotope": "17O", "quadrupole_coupling_size_MHz": 1.91, "highest_NQR_line_MHz": 0.554}, "O3": {"Vzz_1e21_V_per_m2": -2.95, "asymmetry": 0.47, "isotope": "17O", "quadrupole_coupling_size_MHz": 1.82, "highest_NQR_line_MHz": 0.526}}}, "structure": {"cell": {"a": 6.364, "c": 27.08}, "sites": [["Ba", "3a", 0, 0, 0], ["Ba", "3a", 0, 0, 0.1722], ["Ba", "3a", 0, 0, 0.5729], ["La", "3a", 0, 0, 0.305], ["La", "3a", 0, 0, 0.4324], ["La", "3a", 0, 0, 0.7401], ["La", "3a", 0, 0, 0.8691], ["O", "9b", 0.0183, 0.6154, 0.0333], ["O", "9b", 0.0732, 0.3376, 0.92], ["O", "9b", 0.0776, 0.7357, 0.4791]], "relaxed_in": "r²SCAN", "starting_structure": "a calculated one from the Alexandria database"}, "ground_state": {"method": "r²SCAN", "program": "dft", "energy_above_hull_meV_per_atom": 55, "magnetic_order": "none"}, "run_times": {"this_property": ["r²SCAN single point with electric field gradients (16 atoms, 196 k-points): 10 s on 16 vCPUs (AMD EPYC)."]}}